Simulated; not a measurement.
{"material": "amorphous Si₄₈Se₃₂Te₂₀", "family": "selector and phase-change alloys", "design": {"base": "Si", "second": "Se", "second_percent": 32, "third": "Te", "third_percent": 20, "fourth": null, "fourth_percent": 0}, "nominal_atomic_percent": {"Se": 32.0, "Si": 48.0, "Te": 20.0}, "method": "One cell of this glass, which learned potentials quenched from the melt and DFT then relaxed. One cell's values scatter about the glass's. The melts were cooled under a load, which was chosen to bring six trial glasses near their measured densities. So fast a quench leaves more disorder than a real glass has, and the composition may really crystallise or unmix. VASP then calculated the cells in r²SCAN+rVV10 at one k-point, without spin. A cell counts as relaxed if no force is over 0.15 eV/Å. A learned potential proposes how the ions follow a strain or a field, and directions in which it slides are pinned. That can leave one cell's modulus a fifth too high. The moduli are Voigt's averages, an upper bound. Neighbours are counted within 0.4 Å of the sum of their covalent radii but not across four-membered rings, and their means are over the atoms. The mean bond length averages each kind of bond's median. The formation energy is from the elements' crystals and molecules, whose runs had their own cutoff and k-meshes, with no correction. The electrons' responses are plain r²SCAN's. The spectrum is of independent electrons on a finer mesh, with the empty bands raised by HSE06's shift. Tauc's line is fitted where α is 100,000 to 400,000 per cm. The index is at 1550 nm, from that spectrum alone. The index leaves out the defects' absorption, below the Tauc gap or under 0.25 eV in r²SCAN. A nearly gapless cell's index can be a fifth from the others'.", "check_against_measurements": {"summary": "Against measurements on chalcogenide films and glasses, this method's mean error, and its root-mean-square error in a change, were: density 3% low and 4% (32 cases, and 1 with no value); Young's modulus 14% low and 20% (32 cases); index 7% high and 11% (18 cases); dielectric constant κ 4% high and 24% (8 cases, and 2 with no value); Tauc gap 22% low and 29% (27 cases). Over amorphous materials of all sorts, they were 1% high and 2% for 50 bond lengths, and 1% high and 13% for 53 coordination numbers. Between like materials the Tauc gap did no better than predicting no change. There were too few cases to judge dielectric constant κ. No formation energy or thermal conductivity was compared.", "properties": {"density": {"bar": "met", "least_change_taken_as_resolved": "10%"}, "Young's modulus": {"bar": "missed, with an error in a change of 20%, against a bar of 13% and 44% for predicting no change", "least_change_taken_as_resolved": "22%"}, "refractive index": {"bar": "missed, with an error in a change of 11%, against a bar of 3.5% and 22% for predicting no change", "least_change_taken_as_resolved": "13%"}, "mean bond length": {"bar": "missed, with an error in a change of 2.7% among films, against a bar of 2% and 22% for predicting no change", "least_change_taken_as_resolved": "4%"}, "mean coordination number": {"bar": "missed, with an error in a change of 13% (15% among films), against a bar of 10% and 69% for predicting no change", "least_change_taken_as_resolved": "17%"}}, "failed": {"Tauc gap, between like materials": "an error in a change of 29%, against a bar of 9% and 24% for predicting no change"}}, "atoms_in_the_cell": {"Se": 32, "Si": 48, "Te": 20}, "density_g_per_cm3": 3.593, "youngs_modulus_gpa": 24.886, "mean_coordination": 2.96, "mean_bond_length_angstrom": 2.381, "formation_energy_ev_per_atom": -0.139, "static_dielectric_constant": 8.846, "refractive_index": 2.678, "tauc_gap_ev": 1.522, "bulk_modulus_gpa": 17.597, "shear_modulus_gpa": 9.842, "electronic_dielectric_constant": 7.01, "hse06_gap_between_levels_at_gamma_ev": 0.973, "failures": [], "structure_from_the_learned_potential": {"cubic_cell_side_angstrom": 14.426, "positions_angstrom": {"Se": [[8.986, 10.662, 12.371], [13.212, 4.226, 5.477], [10.152, 8.516, 6.497], [0.329, 11.272, 9.084], [3.039, 10.931, 2.658], [4.932, 1.828, 2.927], [2.404, 4.828, 13.491], [2.242, 4.373, 3.545], [11.081, 10.393, 9.499], [8.945, 13.136, 0.617], [4.437, 3.138, 10.802], [11.942, 8.554, 13.171], [1.882, 11.593, 13.761], [3.69, 13.583, 10.898], [7.234, 4.936, 8.853], [4.16, 6.593, 10.523], [3.824, 10.63, 6.487], [11.8, 5.112, 8.573], [4.948, 13.205, 0.209], [11.362, 13.631, 7.925], [4.818, 14.335, 6.552], [7.663, 11.497, 6.505], [7.285, 5.369, 12.318], [6.493, 2.754, 6.356], [13.791, 7.791, 8.619], [12.433, 12.124, 14.288], [7.754, 8.971, 9.036], [5.371, 10.748, 11.849], [11.623, 1.166, 13.442], [5.406, 5.053, 1.54], [9.44, 4.808, 6.019], [1.158, 4.153, 8.006]], "Si": [[14.161, 11.699, 12.715], [6.752, 7.644, 5.473], [13.227, 9.709, 9.732], [2.315, 6.611, 2.958], [13.271, 1.967, 5.909], [14.099, 6.615, 10.592], [9.998, 0.782, 4.886], [2.391, 12.623, 4.051], [8.743, 4.954, 10.587], [5.571, 8.551, 3.677], [0.194, 2.047, 7.85], [2.923, 4.781, 11.243], [1.533, 14.336, 10.674], [9.979, 8.483, 8.779], [10.668, 14.227, 11.856], [9.809, 2.868, 10.608], [4.522, 7.089, 2.109], [7.927, 5.79, 4.561], [13.845, 0.811, 3.892], [11.133, 2.861, 8.711], [4.5, 4.032, 3.36], [10.497, 6.455, 9.997], [3.562, 9.549, 4.453], [5.794, 4.98, 10.614], [14.152, 12.858, 10.665], [2.17, 7.056, 13.914], [8.965, 5.889, 2.434], [5.8, 1.172, 4.933], [10.635, 2.519, 3.328], [11.161, 1.301, 6.902], [12.024, 6.67, 11.821], [6.61, 11.918, 4.49], [7.246, 12.11, 11.873], [5.941, 4.618, 5.112], [0.801, 4.589, 10.236], [4.4, 12.503, 5.276], [13.607, 9.553, 12.025], [7.06, 13.579, 13.711], [13.854, 2.995, 11.31], [7.972, 9.221, 6.753], [13.047, 1.822, 9.528], [8.689, 0.866, 11.22], [3.895, 12.311, 12.77], [11.157, 4.461, 4.524], [13.045, 13.069, 3.92], [11.637, 3.077, 12.19], [12.228, 14.126, 10.031], [10.229, 12.383, 13.269]], "Te": [[1.804, 0.466, 3.101], [8.823, 3.349, 1.793], [1.093, 1.533, 12.548], [11.363, 6.423, 3.027], [4.292, 8.325, 14.361], [7.164, 1.562, 13.081], [4.891, 6.331, 6.621], [1.879, 0.263, 8.19], [13.741, 11.166, 2.507], [0.292, 11.647, 5.285], [1.672, 7.975, 4.972], [12.763, 2.049, 2.02], [0.479, 7.207, 1.305], [1.392, 8.254, 11.741], [7.575, 13.5, 9.768], [8.204, 7.487, 0.788], [7.18, 10.254, 2.646], [11.337, 5.08, 13.665], [7.633, 14.248, 3.817], [10.673, 12.786, 4.461]]}}, "structure_relaxed_by_dft": {"cubic_cell_side_angstrom": 14.375, "positions_angstrom": {"Se": [[8.73, 10.657, 12.25], [13.186, 4.058, 5.456], [10.213, 8.443, 6.524], [0.349, 11.287, 9.244], [3.123, 10.978, 2.743], [5.063, 1.801, 2.997], [2.337, 4.773, 13.42], [2.282, 4.365, 3.683], [11.041, 10.388, 9.544], [8.768, 13.174, 0.515], [4.407, 3.155, 10.639], [11.851, 8.461, 13.2], [1.705, 11.662, 13.942], [3.575, 13.728, 11.094], [7.169, 5.08, 8.743], [4.069, 6.602, 10.485], [4.03, 10.609, 6.5], [11.823, 5.088, 8.524], [4.853, 13.207, 0.285], [11.312, 13.492, 7.842], [4.898, 14.274, 6.599], [7.81, 11.464, 6.424], [7.267, 5.376, 12.203], [6.474, 2.783, 6.484], [13.758, 7.825, 8.645], [12.018, 11.917, 14.288], [7.73, 8.97, 8.971], [5.138, 10.743, 11.829], [11.414, 1.136, 13.312], [5.403, 5.034, 1.611], [9.461, 4.71, 5.95], [1.091, 4.139, 7.944]], "Si": [[13.92, 11.691, 12.901], [6.811, 7.631, 5.387], [13.187, 9.71, 9.822], [2.341, 6.602, 3.063], [13.329, 1.76, 5.78], [14.037, 6.585, 10.576], [10.16, 0.616, 4.685], [2.42, 12.673, 4.155], [8.695, 4.987, 10.448], [5.605, 8.56, 3.641], [0.213, 1.975, 7.781], [2.865, 4.747, 11.162], [1.403, 14.362, 10.832], [9.968, 8.472, 8.791], [10.457, 14.192, 11.689], [9.691, 2.872, 10.42], [4.519, 7.079, 2.15], [7.944, 5.729, 4.532], [13.884, 0.591, 3.741], [11.088, 2.829, 8.561], [4.523, 3.976, 3.428], [10.494, 6.434, 9.934], [3.622, 9.559, 4.479], [5.739, 5.025, 10.515], [14.006, 12.827, 10.809], [2.168, 6.99, 13.915], [8.953, 5.829, 2.402], [5.901, 1.185, 5.029], [10.68, 2.442, 3.18], [11.192, 1.196, 6.765], [11.958, 6.633, 11.784], [6.699, 11.895, 4.458], [7.01, 12.098, 11.775], [5.974, 4.581, 5.145], [0.741, 4.547, 10.173], [4.495, 12.487, 5.248], [13.526, 9.526, 12.129], [6.879, 13.583, 13.618], [13.704, 2.982, 11.225], [8.024, 9.189, 6.697], [12.977, 1.767, 9.428], [8.521, 0.915, 11.041], [3.712, 12.294, 12.848], [11.167, 4.336, 4.441], [13.351, 12.7, 3.741], [11.466, 3.033, 12.042], [12.116, 14.048, 9.967], [10.015, 12.37, 13.099]], "Te": [[1.902, 0.483, 2.985], [8.862, 3.291, 1.669], [0.924, 1.643, 12.653], [11.356, 6.339, 2.988], [4.297, 8.269, 14.33], [7.01, 1.617, 12.926], [4.875, 6.391, 6.495], [2.009, 0.386, 8.415], [13.942, 10.885, 2.221], [0.505, 12.15, 5.728], [1.653, 8.069, 4.999], [12.839, 1.985, 1.928], [0.502, 7.106, 1.377], [1.337, 8.216, 11.785], [7.363, 13.485, 9.646], [8.244, 7.469, 0.756], [7.208, 10.233, 2.576], [11.239, 5.0, 13.57], [7.744, 14.229, 3.823], [10.878, 12.606, 4.171]]}}, "run_times": ["melt and quench on a learned NEP in LAMMPS, and an anneal on PET-MAD-S 1.6, 6 runs (100 atoms): 922 to 1,605 s each on 4 vCPUs (AMD EPYC).", "r²SCAN+rVV10 relaxation in VASP, 6 runs (100 atoms): 298 to 776 s each on 16 vCPUs (AMD EPYC, Intel Xeon).", "r²SCAN response to a field in VASP, 4 runs (100 atoms): 1,409 to 2,392 s each on 16 vCPUs (AMD EPYC).", "r²SCAN+rVV10 force constants in VASP, 4 runs (100 atoms): 327 to 518 s each on 16 vCPUs (Intel Xeon).", "r²SCAN+rVV10 elastic constants in VASP, 6 runs (100 atoms): 694 to 1,264 s each on 16 vCPUs (AMD EPYC, Intel Xeon).", "HSE06 levels in VASP, 4 runs (100 atoms): 99 to 231 s each on 16 vCPUs (AMD EPYC, Intel Xeon).", "r²SCAN optical spectrum in VASP, 4 runs (100 atoms): 353 to 601 s each on 16 vCPUs (AMD EPYC)."]}